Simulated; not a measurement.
{"formula": "KHg2O2I", "space_group": "P6_222", "property": "electric field gradients and quadrupole couplings", "method": {"name": "r²SCAN+rVV10", "program": "dft", "known_error": "These runs use's own PAW data, which differ from the ground state's."}, "notes": ["The gradients are for atoms at rest. Vzz is the tensor's principal value of largest size. A coupling is the size of eQVzz/h, for the isotope's tabulated quadrupole moment Q (Stone, IAEA, INDC(NDS)-0833, 2021).", "Spin–orbit coupling is left out, which can move the gradients at and beside Hg and I. In our tests it moved some heavy elements' by next to nothing, and Bi's in Bi₂Se₃ by over half.", "We haven't compared a gradient at Hg with measurement, so the known error doesn't cover it.", "The remaining notes are on the crystal's structure and ground state.", "The gap in r²SCAN+rVV10 is typically 20 to 30% too narrow, by our tests.", "With spin–orbit coupling a gap in r²SCAN+rVV10 is usually too narrow, so it needn't be nearer the real one than the gap without."], "caution": "Some of these results are doubtful; see the notes after them.", "structure": {"cell": {"a": 6.869, "c": 10.719}, "sites": [["K", "3a", 0, 0, 0], ["Hg", "6f", 0.5, 0, 0.1681], ["O", "6j", 0.1624, 0.3248, 0.5], ["I", "3d", 0.5, 0, 0.5]], "relaxed_in": "r²SCAN+rVV10", "starting_structure": "a guess, made by putting other elements into another crystal's structure, and relaxing or resizing it with learned potentials"}, "values": {"sites": {"K": {"Vzz_1e21_V_per_m2": 2.52, "asymmetry": 0.15, "isotope": "39K", "quadrupole_coupling_size_MHz": 3.67, "highest_NQR_line_MHz": 1.84}, "Hg": {"Vzz_1e21_V_per_m2": -63.4, "asymmetry": 0.05, "Vzz_axis": "at right angles to c (towards a neighbouring O)", "isotope": "201Hg", "quadrupole_coupling_size_MHz": 594, "highest_NQR_line_MHz": 297}, "O": {"Vzz_1e21_V_per_m2": -13.0, "asymmetry": 0.92, "isotope": "17O", "quadrupole_coupling_size_MHz": 8.02, "highest_NQR_line_MHz": 2.15}, "I": {"Vzz_1e21_V_per_m2": 4.93, "asymmetry": 0.17, "isotope": "127I", "quadrupole_coupling_size_MHz": 82.1, "highest_NQR_line_MHz": 24.5}}}, "ground_state": {"method": "r²SCAN+rVV10", "program": "dft", "energy_above_hull_meV_per_atom": 0, "magnetic_order": "none"}, "notes_on_the_results": {"notes": ["Among the atoms of Hg, Vzz lies along 6 different directions.", "Where the asymmetry is near 1, Vzz's sign and axis say little."]}, "run_times": {"this_property": ["r²SCAN+rVV10 single point with electric field gradients (18 atoms, 144 k-points): 1.8 min on 4 vCPUs (Intel Xeon)."]}}